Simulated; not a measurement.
{"formula": "V5Mo6Mn", "space_group": "Immm", "property": "Bader charges", "method": {"name": "r²SCAN, with Bader's analysis of the density", "program": "our DFT code", "known_error": "In our tests on over 100 crystals, our DFT code's and VASP's mean charges of an element differed by 0.01 e in the median, and by about 0.3 e at most, in perchlorates, where our DFT code's match a calculation with all the electrons."}, "notes": ["Sites are numbered by element in the order of the structure's list, and are given only where an element's atoms differ by 0.05 e or more.", "A Bader charge is not an oxidation state: in a salt it's usually smaller, and in an alloy it also counts how the atoms share the space.", "Our own script averages the atoms' charges, and gives any maximum of the density on a bond between two like atoms of a non-metal or metalloid to those atoms.", "Electrons between the atoms, as in an electride, count as an atom's unless the density has a maximum there.", "The remaining notes are on the crystal's structure and ground state.", "r²SCAN can give a metal moments that are too large, or that the real one lacks, and can choose the wrong order."], "caution": "The crystal's structure or ground state is in some doubt; see the notes after the results.", "values": {"mean_charges_e": {"V": 0.66, "Mo": -0.5, "Mn": -0.26}, "charges_of_unlike_sites_e": {"Mo1": -0.44, "Mo2": -0.53}, "mean_basin_volumes_Å3": {"V": 10.6, "Mo": 17.3, "Mn": 12.7}}, "structure": {"cell": {"a": 4.307, "b": 6.087, "c": 12.916}, "sites": [["V", "2a", 0, 0, 0], ["V", "4i", 0, 0, 0.3343], ["V", "4j", 0.5, 0, 0.1667], ["Mo", "4h", 0, 0.2482, 0.5], ["Mo", "8l", 0, 0.251, 0.1654], ["Mn", "2d", 0.5, 0, 0.5]], "relaxed_in": "r²SCAN", "starting_structure": "a calculated one from the Alexandria database"}, "ground_state": {"method": "r²SCAN", "program": "our DFT code", "energy_above_hull_meV_per_atom": 74, "magnetic_order": "ferromagnetic", "kind_of_order_is_decided_in_this_method": false}, "notes_on_the_results": {"notes": ["The remaining notes are on the crystal's structure and ground state.", "The magnetic order is undecided, since the lowest states are too close to rank with confidence."]}, "run_times": {"this_property": ["Our DFT code, r²SCAN single point with Bader charges (12 atoms, 576 k-points, spin-polarised): 97 s on 16 vCPUs (Intel Xeon)."]}}